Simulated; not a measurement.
{"formula": "Li4CrGeO6", "space_group": "C2", "property": "Bader charges", "method": {"name": "r²SCAN+U (U = 1 eV on Cr), with Bader's analysis of the density", "program": "our DFT code", "known_error": "In our tests on over 100 crystals, our DFT code's and VASP's mean charges of an element differed by 0.01 e in the median, and by about 0.3 e at most, in perchlorates, where our DFT code's match a calculation with all the electrons."}, "notes": ["Sites are numbered by element in the order of the structure's list, and are given only where an element's atoms differ by 0.05 e or more.", "A Bader charge is not an oxidation state: in a salt it's usually smaller, and in an alloy it also counts how the atoms share the space.", "Our own script averages the atoms' charges, and gives any maximum of the density on a bond between two like atoms of a non-metal or metalloid to those atoms.", "The remaining notes are on the crystal's structure and ground state.", "r²SCAN+U can choose the wrong magnetic order, or give one to a crystal that really has none."], "caution": "The crystal's structure or ground state is in some doubt; see the notes after the results.", "structure": {"cell": {"a": 5, "b": 8.515, "c": 5.052, "beta": 110.17}, "sites": [["Li", "2a", 0, 0, 0], ["Li", "2a", 0, 0.3174, 0], ["Li", "2a", 0, 0.6722, 0], ["Li", "2b", 0, 0.168, 0.5], ["Cr", "2b", 0, 0.837, 0.5], ["Ge", "2b", 0, 0.4955, 0.5], ["O", "4c", 0.2141, 0.6604, 0.7248], ["O", "4c", 0.2441, 0.4804, 0.2769], ["O", "4c", 0.2495, 0.3438, 0.7259]], "relaxed_in": "r²SCAN+U (U = 1 eV on Cr)", "starting_structure": "a calculated one from the Open Quantum Materials Database"}, "values": {"mean_charges_e": {"Li": 0.9, "Cr": 2.05, "Ge": 2.5, "O": -1.36}, "charges_of_unlike_sites_e": {"O1": -1.39, "O2": -1.3, "O3": -1.39}, "mean_basin_volumes_Å3": {"Li": 2.9, "Cr": 6.7, "Ge": 6.0, "O": 12.8}}, "ground_state": {"method": "r²SCAN+U", "program": "our DFT code", "energy_above_hull_meV_per_atom": 18, "magnetic_order": "ferromagnetic", "kind_of_order_is_decided_in_this_method": false}, "notes_on_the_results": {"notes": ["The remaining notes are on the crystal's structure and ground state.", "The magnetic order is undecided, since the lowest states are too close to rank with confidence.", "The gap depends on the order: in r²SCAN+U and on the same k-points, another state, with opposed spins and no net moment, has a gap that is 0.23 eV wider.", "In our tests on oxides of tetravalent or pentavalent Cr, so narrow a gap in r²SCAN with a U was typically a quarter of HSE06's. So it may be several times too narrow, though the only one that we could set against measurement was too wide."]}, "run_times": {"this_property": ["Our DFT code, r²SCAN+U single point with Bader charges (12 atoms, 448 k-points, spin-polarised): 49 s on 16 vCPUs (Intel Xeon)."]}}